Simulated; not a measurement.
{"formula": "Sr10FeRu4O20", "space_group": "I4/m", "property": "phonon spectrum", "method": {"name": "harmonic phonons by finite displacements in r²SCAN+U", "program": "The DFT code for the forces and phonopy 4.13 for the interpolation, with our own scripts for the force constants and sums", "known_error": "In our tests on crystals that r²SCAN makes magnetic metals, the highest optical frequency at Γ, without any longitudinal shift, was typically 4% from the measured one and at worst 19% (12 crystals), but it gave a stable ferromagnet (hcp Co) a large imaginary mode in two programs."}, "notes": ["The force constants are from frozen waves at 4 distinct wavevectors, on a superlattice that is at least 17 Å across. The softest waves were calculated again with more k-points.", "The electrons are smeared by 0.15 eV, which weakens any anomaly that comes from the Fermi surface.", "The sums over the modes are given whether or not the crystal survives to each temperature, and leave out anharmonicity, thermal expansion, the electrons' part and the spins' part.", "But for a few atoms, the crystal's cell is nearly 5 copies of a smaller one.", "The smaller cell's bands and phonon branches are folded into this one's zone, so a gap may be direct, or a state or mode lie at Γ, only by that folding.", "The k-points can move a metal's low modes far: in our tests a denser mesh raised one by half in one metal, and made a large imaginary one real in another.", "An instability that the Fermi surface causes between the calculated wavevectors could be missed, as could a weak one to a uniform strain.", "The Debye temperature is that of a Debye spectrum with the same mean frequency, and can lie far from the usual one, which rests on the sound waves.", "The dispersion's lines are in the reciprocal axes of the conventional cell, and run from Γ up to the wave that doubles the primitive cell. A point with * is interpolated, which is least sure for the lowest branches, and can make a real mode imaginary. Only the lowest and the highest modes are listed, and … stands for the rest.", "Wavevectors q are in the reciprocal axes of the conventional cell.", "The remaining notes are on the crystal's structure and ground state.", "r²SCAN+U can choose the wrong magnetic order, or give one to a crystal that really has none."], "caution": "Some of these results are doubtful; see the notes after them.", "structure": {"cell": {"a": 8.734, "c": 12.608}, "sites": [["Sr", "4e", 0, 0, 0.3545], ["Sr", "16i", 0.0991, 0.2964, 0.145], ["Fe", "2a", 0, 0, 0], ["Ru", "8h", 0.1988, 0.5999, 0], ["O", "4c", 0, 0.5, 0], ["O", "4e", 0, 0, 0.1612], ["O", "8h", 0.1, 0.7963, 0], ["O", "8h", 0.2996, 0.399, 0], ["O", "16i", 0.1011, 0.2988, 0.3391]], "relaxed_in": "r²SCAN+U (U = 2.5 eV on Fe)", "starting_structure": "a guess, made by putting other elements into another crystal's structure, and relaxing or resizing it with learned potentials"}, "values": {"has_imaginary_modes": false, "highest_frequency_cm-1": 762, "optical_frequencies_at_gamma_cm-1": [77, 87, 93, 93, 103, 107, 107, 107, 107, 107, 107, 110, 112, 112, 121, 121, 126, 128, 132, 134, 138, 138, 144, 144, 146, 151, 155, 155, 162, 162, 163, 163, 179, 185, 185, 187, 189, 190, 190, 193, 199, 205, 207, 207, 214, 235, 237, 237, 240, 246, 248, 248, 251, 251, 253, 264, 264, 277, 285, 285, 298, 314, 316, 320, 320, 321, 327, 327, 343, 343, 346, 346, 348, 362, 366, 383, 385, 387, 387, 390, 390, 412, 439, 450, 456, 456, 481, 483, 512, 515, 515, 557, 606, 624, 624, 673, 673, 677, 686, 704, 704, 750], "frequencies_at_zone_boundary_cm-1": {"q = (1/2, 1/2, 0)": [59, 72, 80, 81, 84, 86, 88, 88, 97, 100, 100, 101, 102, 105, 108, 110, 115, 116, 116, 117, 120, 126, 135, 137, 139, 143, 148, 150, 151, 157, 158, 164, 165, 166, 166, 168, 168, 168, 171, 172, 188, 193, 204, 211, 217, 219, 228, 233, 235, 235, 238, 245, 245, 248, 249, 252, 254, 266, 270, 273, 278, 280, 293, 301, 310, 310, 315, 318, 323, 327, 330, 342, 344, 352, 354, 356, 367, 371, 371, 384, 385, 388, 392, 392, 407, 425, 448, 472, 473, 475, 479, 518, 527, 531, 546, 599, 638, 639, 653, 672, 686, 694, 694, 727, 761], "q = (0, 0, 1)": [70, 70, 90, 93, 93, 97, 98, 98, 99, 99, 102, 102, 103, 110, 114, 114, 119, 120, 120, 122, 124, 124, 129, 131, 139, 139, 145, 147, 151, 159, 162, 162, 167, 168, 168, 171, 179, 180, 186, 186, 191, 200, 201, 201, 203, 203, 207, 209, 220, 220, 243, 243, 245, 245, 252, 254, 254, 256, 264, 264, 269, 287, 287, 297, 316, 318, 319, 319, 332, 332, 337, 340, 342, 343, 343, 348, 348, 357, 382, 382, 387, 388, 388, 396, 407, 438, 448, 480, 483, 483, 483, 490, 490, 509, 590, 605, 624, 624, 674, 674, 677, 686, 704, 704, 748], "q = (1/2, 0, 1/2)": [70, 72, 78, 78, 86, 97, 97, 99, 101, 101, 105, 106, 108, 110, 110, 112, 115, 118, 118, 119, 121, 123, 138, 140, 142, 146, 148, 148, 149, 153, 155, 155, 159, 161, 166, 167, 170, 173, 174, 180, 180, 185, 201, 201, 209, 211, 214, 229, 230, 234, 239, 245, 246, 250, 252, 253, 259, 264, 268, 270, 283, 288, 290, 299, 309, 310, 313, 321, 328, 334, 339, 340, 340, 351, 351, 352, 357, 358, 363, 378, 385, 387, 388, 402, 409, 432, 443, 455, 476, 486, 491, 501, 506, 547, 551, 598, 619, 641, 651, 673, 685, 697, 704, 711, 749]}, "dispersion_cm-1": {"(ζ, 0, 0)": {"ζ = 0": [0, 0, 0, 77, 87, 93, 93, 103, 107, 107, 107, 107, 107, 107, 110, 112, 112, 121, 121, 126, 128, 132, "…", 673, 673, 677, 686, 704, 704, 750], "ζ = 1/2*": [62, 66, 84, 86, 93, 96, 96, 97, 97, 99, 100, 102, 103, 104, 109, 110, "…", 685, 697, 703, 711, 749], "ζ = 1": [70, 70, 90, 93, 93, 97, 98, 98, 99, 99, 101, 101, 103, 110, 114, 114, 119, 120, 120, 122, 124, 124, "…", 674, 674, 677, 686, 704, 704, 748]}, "(ζ, ζ, 0)": {"ζ = 0": [0, 0, 0, 77, 87, 93, 93, 103, 107, 107, 107, 107, 107, 107, 110, 112, 112, 121, 121, 126, 128, 132, "…", 673, 673, 677, 686, 704, 704, 750], "ζ = 1/4*": [45, 46, 79, 80, 87, 90, 96, 98, 98, 99, 102, 105, 106, 108, 111, "…", 689, 693, 700, 715, 753], "ζ = 1/2": [59, 72, 80, 81, 84, 86, 88, 89, 97, 100, 100, 101, 102, 105, 108, 110, "…", 686, 694, 694, 727, 761]}, "(0, 0, ζ)": {"ζ = 0": [0, 0, 0, 77, 87, 93, 93, 103, 107, 107, 107, 107, 107, 107, 110, 112, 112, 121, 121, 126, 128, 132, "…", 673, 673, 677, 686, 704, 704, 750], "ζ = 1/2*": [43, 43, 83, 85, 93, 97, 97, 101, 101, 101, 101, 105, 105, 108, 110, 110, 110, 116, 117, 118, 118, "…", 674, 674, 677, 686, 704, 704, 749], "ζ = 1": [70, 70, 90, 93, 93, 97, 98, 98, 99, 99, 101, 101, 103, 110, 114, 114, 119, 120, 120, 122, 124, 124, "…", 674, 674, 677, 686, 704, 704, 748]}}, "density_of_states": {"bin_width_cm-1": 40, "percent_of_modes": [0, 2, 16, 12, 11, 8, 9, 6, 9, 7, 2, 3, 3, 2, 1, 3, 2, 4, 1, 0]}, "mean_frequency_cm-1": 285, "mean_frequency_by_element_cm-1": {"Sr": 134, "Fe": 257, "Ru": 262, "O": 366}, "debye_temperature_of_the_mean_frequency_K": 546, "widest_gap_cm-1": 21, "branch_groups": [{"branches": 85, "range_cm-1": [0, 412], "kinetic_energy_percent": {"O": 48, "Sr": 35, "Ru": 13}}, {"branches": 10, "range_cm-1": [425, 590], "kinetic_energy_percent": {"O": 94}}, {"branches": 1, "range_cm-1": [598, 606], "kinetic_energy_percent": {"O": 93}}, {"branches": 2, "range_cm-1": [619, 641], "kinetic_energy_percent": {"O": 91}}, {"branches": 6, "range_cm-1": [648, 727], "kinetic_energy_percent": {"O": 97}}, {"branches": 1, "range_cm-1": [748, 762], "kinetic_energy_percent": {"O": 97}}], "zero_point_energy_meV_per_atom": 53.0, "vibrational_free_energy_meV_per_atom": {"50 K": 53, "100 K": 51, "200 K": 39, "298 K": 18, "600 K": -84, "1000 K": -277}, "vibrational_entropy_J_per_K_mol_atoms": {"50 K": 1.6, "100 K": 6.5, "200 K": 16.3, "298 K": 24.1, "600 K": 39.8, "1000 K": 52.1}, "isochoric_heat_capacity_J_per_K_mol_atoms": {"50 K": 4.0, "100 K": 10.5, "200 K": 17.7, "298 K": 20.8, "600 K": 23.7, "1000 K": 24.5}, "isochoric_specific_heat_at_298_K_J_per_g_K": 0.44, "mean_on_site_force_constant_N_per_m": {"Sr": 105, "Fe": 241, "Ru": 509, "O": 155}, "rms_displacement_along_one_axis_at_298_K_Å": {"Sr": 0.081, "Fe": 0.063, "Ru": 0.053, "O": 0.095}, "rms_displacement_along_one_axis_at_0_K_Å": {"Sr": 0.04, "Fe": 0.037, "Ru": 0.029, "O": 0.062}, "rms_displacement_by_axis_at_298_K_Å": {"Sr": {"c": 0.067, "perpendicular to c": 0.087}, "Fe": {"c": 0.071, "perpendicular to c": 0.059}, "Ru": {"c": 0.059, "perpendicular to c": 0.05}, "O": {"c": 0.093, "perpendicular to c": 0.096}}}, "ground_state": {"method": "r²SCAN+U", "program": "dft", "energy_above_hull_meV_per_atom": 0, "magnetic_order": "ferromagnetic", "kind_of_order_is_decided_in_this_method": false}, "notes_on_the_results": {"notes": ["The zone's boundary is listed only where a wave doubles the cell. The softest mode there has 99% of its kinetic energy on O, and moves the atoms mostly perpendicular to c. O moves furthest.", "It's calculated as a metal, without LO–TO splitting, so if the real crystal has a gap, the top of each band of modes may be too low.", "The forces are those of its calculated ferromagnetic order at 0 K.", "The remaining notes are on the crystal's structure and ground state.", "The magnetic order is undecided, since the lowest states are too close to rank with confidence.", "The crystal comes out as a metal with its U, which suits insulators: a U favours moments, and an order of charges or orbitals that would open a gap can be missed.", "The ground state leaves out spin–orbit coupling, which is strong on Ru, and can change or remove the moments, and with them the order and any gap."]}, "run_times": {"this_property": ["r²SCAN+U single point, 164 runs (spin-polarised): from 64 s (35 atoms, 6×6×6 k-mesh) to 17 min (70 atoms, 108 k-points) on 16 vCPUs, summing to 17 h.", "r²SCAN+U single point, 5 runs (70 atoms, 108 k-points, spin-polarised): 2.6 to 6.9 min each on 32 vCPUs, summing to 23 min.", "phonopy, phonon spectrum and thermal properties from given force constants (35 atoms): 4 s on 4 vCPUs (AMD EPYC).", "phonopy, phonon density of states from given force constants (35 atoms): 3 s on 4 vCPUs (AMD EPYC).", "phonopy, phonon dispersion from given force constants (35 atoms): 2 s on 4 vCPUs (AMD EPYC).", "Together these used 287 vCPU-hours."]}}